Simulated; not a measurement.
{"formula": "InB5O8(OH)2", "space_group": "C2", "property": "lattice thermal conductivity", "of": {"temperature_K": 300}, "method": {"name": "the phonons' Boltzmann equation with three-phonon, four-phonon and isotope scattering, and wave-like tunnelling between branches, on forces from r²SCAN", "program": "The DFT code, phono3py 4.13 and FourPhonon 1.3, with our own scripts for the force constants", "known_error": "In our test of r²SCAN near 300 K on 44 crystals that are bonded in three dimensions, it lay typically 13% above single crystals' measured values and 50% above polycrystals', and one in ten was off by a factor of 2. None of those was a metal or a magnet, or held hydrogen."}, "notes": ["The conductivity is a mean over directions, for the perfect lattice as it is at 0 K, whether or not that survives to this temperature.", "The force constants were fitted to the forces in 142 randomly displaced supercells, with Born charges found by perturbation theory with r²SCAN.", "The strongest bonds set the cubic forces' share, which says little of a loosely held atom.", "The carriers' medians are weighted by the heat that each mode carries, and that of the free path needn't be the product of the other two. These medians follow whichever modes still carry the heat, so more scattering can raise them.", "Branches are counted from the lowest at each wavevector.", "The phonons' mesh has 350 wavevectors, and a listed mode's share of the heat is that of all its equivalent wavevectors together. The modes nearest Γ also stand for the longer waves that the mesh misses, so their shares, and those of the lowest frequencies, depend on the mesh.", "Tunnelling between branches is in the conductivity, and is left out of the shares of the heat and of the medians.", "The crystal is taken as perfectly ordered, and any mixing of its elements on one kind of site, as in a solid solution, would usually lower the conductivity, and greatly if their masses differ widely.", "Hydrogen's zero-point motion is large, and its effect on the force constants is left out. In our test, r²SCAN gave LiH 1.5 times its measured conductivity, and NaH 3 times a pressed pellet's.", "Wavevectors q are in the reciprocal axes of the conventional cell.", "The remaining notes are on the crystal's structure and ground state.", "The gap in r²SCAN is typically 20 to 30% too narrow, by our tests."], "structure": {"cell": {"a": 4.377, "b": 7.856, "c": 8.594, "beta": 104}, "sites": [["In", "2a", 0, 0.0009, 0], ["H", "4c", 0.2197, 0.4819, 0.4248], ["B", "2b", 0, 0.7451, 0.5], ["B", "4c", 0.0966, 0.6725, 0.2246], ["B", "4c", 0.1129, 0.343, 0.22], ["O", "4c", 0.1403, 0.646, 0.3953], ["O", "4c", 0.1831, 0.5116, 0.1558], ["O", "4c", 0.2289, 0.3207, 0.819], ["O", "4c", 0.2395, 0.7075, 0.8501], ["O", "4c", 0.2466, 0.8525, 0.6037]], "relaxed_in": "r²SCAN", "starting_structure": "a calculated one from the Materials Cloud three-dimensional crystals database, as copied in the data set Massive Atomic Diversity"}, "values": {"conductivity_W_per_m_K": 15, "conductivity_by_axis_W_per_m_K": {"a": 16, "b": 16, "c": 15}, "principal_conductivities_W_per_m_K": [15, 16, 16], "isotopically_pure_conductivity_W_per_m_K": 16, "conductivity_in_100_nm_grains_W_per_m_K": 8.5, "conductivity_by_axis_within_one_100_nm_grain_W_per_m_K": {"a": 9.1, "b": 9.2, "c": 7.3}, "frequency_below_which_heat_is_carried_in_100_nm_grains_cm-1": {"50%": 129, "90%": 380}, "percent_of_heat_by_the_lowest_three_branches_in_100_nm_grains": 54, "lattice_thermal_diffusivity_mm2_per_s": 6.4, "isochoric_heat_capacity_MJ_per_m3_K": 2.43, "heat_carriers": {"median_free_path_nm": 98, "median_speed_km_per_s": 4.6, "median_lifetime_ps": 19, "percent_of_heat_capacity_that_carries_half_the_heat": 0.74}, "frequency_below_which_heat_is_carried_cm-1": {"50%": 99, "90%": 302}, "percent_of_heat_by_frequency_cm-1": {"0 to 50": 8, "50 to 100": 46, "100 to 150": 20, "150 to 200": 5, "200 to 250": 5, "250 to 300": 5, "300 to 350": 3, "350 to 400": 2, "over 400": 5}, "percent_of_heat_by_branch": {"1": 20, "2": 31, "3": 22, "4": 2, "5": 4, "6": 2, "7 to 54": 19}, "modes_that_carry_the_most_heat": [{"branch": 3, "at": "q = (0, 0, 1/5)", "equivalent_wavevectors": 2, "frequency_cm-1": 77, "speed_km_per_s": 9.4, "lifetime_ps": 43, "percent_of_heat": 6.2}, {"branch": 2, "at": "q = (0, 1/5, 1/5)", "equivalent_wavevectors": 4, "frequency_cm-1": 69, "speed_km_per_s": 5.4, "lifetime_ps": 47, "percent_of_heat": 4.3}, {"branch": 2, "at": "q = (0, 1/5, 0)", "equivalent_wavevectors": 2, "frequency_cm-1": 45, "speed_km_per_s": 5.2, "lifetime_ps": 72, "percent_of_heat": 3.6}, {"branch": 3, "at": "q = (1/7, 0, 0)", "equivalent_wavevectors": 2, "frequency_cm-1": 99, "speed_km_per_s": 7.6, "lifetime_ps": 22, "percent_of_heat": 3.0}, {"branch": 3, "at": "q = (0, 1/5, 0)", "equivalent_wavevectors": 2, "frequency_cm-1": 86, "speed_km_per_s": 8.8, "lifetime_ps": 19, "percent_of_heat": 2.7}, {"branch": 2, "at": "q = (1/7, 0, −1/5)", "equivalent_wavevectors": 2, "frequency_cm-1": 64, "speed_km_per_s": 4.9, "lifetime_ps": 48, "percent_of_heat": 2.6}, {"branch": 3, "at": "q = (1/7, 0, −1/5)", "equivalent_wavevectors": 2, "frequency_cm-1": 109, "speed_km_per_s": 7.9, "lifetime_ps": 18, "percent_of_heat": 2.5}, {"branch": 2, "at": "q = (1/7, 1/5, 0)", "equivalent_wavevectors": 4, "frequency_cm-1": 76, "speed_km_per_s": 4.7, "lifetime_ps": 29, "percent_of_heat": 2.3}], "heat_capacity_weighted_anharmonic_linewidth_percent_of_frequency": 1.0, "cubic_forces_at_classical_thermal_displacements_percent_of_harmonic": 11, "four_phonon_percent_of_heat_carrying_phonons_scattering": 7, "tunnelling_percent_of_conductivity": 3}, "ground_state": {"method": "r²SCAN", "program": "dft", "energy_above_hull_meV_per_atom": 0, "magnetic_order": "none"}, "notes_on_the_results": {"notes": ["The direction of the lowest principal value lies 33° from the normal to a and b.", "The conductivity would be 8% higher without four-phonon scattering, and unchanged in the relaxation-time approximation.", "Our own correction for the longest sound waves, which phono3py's mesh samples poorly, gives 19% of the conductivity.", "The grains' walls are taken to scatter every phonon. The conductivity in grains includes 0.41 W/(m K) of tunnelling, which was calculated again with the walls' scattering added to the modes' widths. The values by axis within one grain include tunnelling.", "By the fitted force constants, the lowest optical mode at Γ is 168 cm⁻¹, moving the atoms mostly along b, with 64% of its kinetic energy on In and 28% on O; and the lowest mode of the waves that double the cell, at q = (0, 0, 1/2), is 91 cm⁻¹, moving the atoms mostly along a, with 59% of its kinetic energy on In and 31% on O. A mode can be low because its atoms are heavy, so these shares needn't show which atom is held most loosely.", "A separate calculation of its harmonic spectrum, by frozen waves, found no imaginary mode at its own wavevectors."]}, "run_times": {"this_property": ["Drawing of randomly displaced supercells: 5 s on 4 vCPUs (AMD EPYC).", "r²SCAN single point, 94 runs: from 5 s (72 atoms, 2×2×2 k-mesh) to 10 s (90 atoms, 6 k-points) on 16 vCPUs (AMD EPYC), summing to 11 min.", "r²SCAN single point, 52 runs: from 9 s (54 atoms, 6 k-points) to 19 s (54 atoms, 12 k-points) on 4 vCPUs (AMD EPYC), summing to 13 min.", "r²SCAN DFPT permittivity and Born charges with their ground state (18 atoms, 75 k-points, further k-points of its own for the field's response): 10 s on 16 vCPUs (AMD EPYC).", "phono3py and FourPhonon, phonon Boltzmann transport with three-phonon scattering and randomly sampled four-phonon processes, after a fit of force constants to given forces (18 atoms, 350 three-phonon q-points): 10 min on 16 vCPUs (AMD EPYC).", "Together these used 6.7 vCPU-hours."]}}